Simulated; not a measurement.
{"formula": "IrP3O9", "space_group": "P-1", "property": "point defect", "of": {"defect": "Cl on O's site", "site": ["O", "2i", 0.0904, 0.2688, 0.1003]}, "method": {"name": "r²SCAN supercell at one k-point, searched from several starting structures in PBEsol, corrected for its size, and set against HSE06's band edges", "program": "VASP 6.6.1, with our DFT code for the band edges and the permittivity, and pydefect 0.10.1 for the correction", "known_error": "Twenty donors' levels were 0.15 eV from measured ones on average, but the seven deeper than 0.1 eV were 0.4 off and the worst 1.4; formation energies were 0.5 eV off for Schottky and Frenkel pairs, nearly all in halides, and a like calculation of neutral oxygen vacancies was 0.8 eV off."}, "notes": ["The band edges are HSE06's, by our DFT code, 4.2 eV apart. Aligned by the mean electrostatic potential, HSE06's valence-band top lies 0.95 eV below r²SCAN's, and its conduction-band bottom 0.57 eV above r²SCAN's, whose gap is 2.71 eV with the supercell's settings. These values leave out spin–orbit coupling, which narrows the ground state's gap by 0.15 eV. Unless it is said below, a deep level stays put while those edges move, so its depth changes by that edge's shift.", "Only the nearest neighbours are listed, so longer bonds may be left out.", "The remaining notes are on the crystal's structure and ground state.", "In our tests on compounds of Rh, Ir, Pd, Pt or Au with oxygen or a halogen, the gap in r²SCAN was typically 30 to 50% narrower than HSE06's, which may itself be too wide.", "With spin–orbit coupling a gap in r²SCAN is usually too narrow, so it needn't be nearer the real one than the gap without."], "caution": "Some of these results are doubtful; see the notes after them.", "structure": {"cell": {"a": 5.012, "b": 7.053, "c": 10.382, "alpha": 98.48, "beta": 92.13, "gamma": 92.15}, "sites": [["Ir", "1a", 0, 0, 0], ["Ir", "1g", 0, 0.5, 0.5], ["P", "2i", 0.2363, 0.3076, 0.2303], ["P", "2i", 0.4767, 0.0478, 0.8202], ["P", "2i", 0.4997, 0.3349, 0.6411], ["O", "2i", 0.0858, 0.2925, 0.3505], ["O", "2i", 0.0904, 0.2688, 0.1003], ["O", "2i", 0.1873, 0.0789, 0.8429], ["O", "2i", 0.2042, 0.3538, 0.6254], ["O", "2i", 0.3297, 0.8779, 0.0689], ["O", "2i", 0.3385, 0.6613, 0.4769], ["O", "2i", 0.3807, 0.5133, 0.2387], ["O", "2i", 0.452, 0.8608, 0.3062], ["O", "2i", 0.485, 0.1721, 0.2305]], "relaxed_in": "r²SCAN", "starting_structure": "a calculated one from the Materials Project"}, "values": {"stable_charges": null, "transition_levels": null, "formation_energy_with_fermi_level_at_valence_band_top_eV": null, "formation_energy_with_fermi_level_in_mid_gap_eV": null}, "ground_state": {"method": "r²SCAN", "program": "our DFT code", "energy_above_hull_meV_per_atom": 0, "magnetic_order": "none"}, "notes_on_the_results": {"notes": ["Charges from +1 to −1 were calculated, in a supercell of 104 atoms whose images lie 11.7 Å apart. There, at one mean-value k-point, away from Γ, VASP relaxed 13 defect structures with PBEsol, and then, with r²SCAN, the best at each charge that the defect held. A relaxation stops, often at its first step in the second functional, once it is predicted to gain under 4 meV more in the first or 8 meV in the second, and that gain is counted. One that runs out of steps may have up to 50 meV left. The size correction (after Kumagai and Oba) uses a static permittivity of 4.5 to 4.6 by axis. Of three sites it is on the one that is lowest at a charge of +1, by 0.20 and 1.57 eV in PBEsol. Its other charges were started only there, and on another site its levels may differ. Of the nine sites that O has, only three were calculated.", "The defect's levels aren't settled, since at a charge of −1 a run didn't finish or didn't settle.", "The study goes on without counting those runs of the defect, so none of the numbers below is settled. As the Fermi level rises through the gap, the defect's charge goes from +1 to 0, then −1. (+1/0) lies 2.14 eV above the valence-band top and 2.09 eV below the conduction-band bottom. (0/−1) lies 2.22 eV above the valence-band top and 2.01 eV below the conduction-band bottom. A missing state could only deepen the donor level.", "At a charge of +1, it has 1 P at 2.03 Å and 1 Ir at 2.37 Å, where O had 1 P at 1.50 Å and 1 Ir at 2.05 Å, and lies 0.5 Å off the site. At a charge of 0, with one unpaired electron and 85% of the atoms' spin on one P, one Cl and one O, it has 1 Ir at 2.31 Å, 1 P at 2.41 Å and 2 O at 2.81 Å, where O had 1 P at 1.50 Å, 1 Ir at 2.05 Å and 2 O at 2.76 to 2.87 Å, and lies 0.9 Å off the site. At a charge of −1, it has 1 Ir at 2.33 Å, 2 O at 2.74 to 2.83 Å and 1 P at 2.77 Å, where O had 1 P at 1.50 Å, 1 Ir at 2.05 Å and 2 O at 2.76 to 2.87 Å, and lies 1.2 Å off the site, and one O atom has moved 0.8 Å away from the defect's site.", "Formation energy, not settled: 3.09 eV with the Fermi level in mid-gap (0.97 eV at the valence-band top and 1.10 eV at the conduction-band bottom), under the conditions of growth that favour the defect most, with chemical potentials, counted from the elements at 0 K, of −1.20 eV for Cl and −2.00 eV for O, in equilibrium with Cl₂ gas at 1000 K and 1 bar, elemental Ir and solid P₂O₅ from the Materials Project.", "At a charge of 0 the defect can capture a hole from the valence-band top, which frees 2.14 eV. Its luminescence isn't settled, since its levels aren't, so these numbers are only for information. The atoms then move, by 5.3 amu^½ Å in mass-weighted distance, and give 1.72 eV to phonons, so the emission peaks at 0.42 eV. Of that relaxation, 0.11 eV is the correction for the cell's size, mostly for the ions' polarisation beyond it. The motion and its forces are only those within the cell. By the forces that set off that motion, the phonons' mean energy is 31 meV, and so the Huang–Rhys factor is 55. That makes the band 0.55 eV wide at half its height in the cold, and 0.74 eV at 300 K. The two states' parabolas cross 0.03 eV up, which is the classical barrier to capture without light. Any error in HSE06's gap passes into these energies.", "At a charge of −1 at least one starting structure didn't settle, or rearranged the whole cell, and is left out."]}, "run_times": {"this_property": ["Our DFT code, r²SCAN single point (26 atoms, 30 k-points): 19 s on 4 vCPUs (AMD EPYC).", "Our DFT code, HSE06 single point with band energies (26 atoms, 30 k-points, bands at 6 k-points): 3.2 min on 16 vCPUs (AMD EPYC).", "Our DFT code, r²SCAN single point with band energies (26 atoms, 64 k-points, bands at 4 k-points): 11 s on 16 vCPUs (AMD EPYC).", "Our DFT code, r²SCAN DFPT Γ-point phonons, permittivity and Born charges with their ground state (26 atoms, 48 k-points, further k-points of its own for the field's response): 98 s on 16 vCPUs (AMD EPYC).", "pydefect, finite-size charge corrections, 13 runs: 2 to 5 s each on 4 vCPUs, summing to 33 s.", "Its runs, timed or not, include those on the perfect crystal, and any on an element, but not those behind its hull of competing phases."]}}